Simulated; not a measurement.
{"material": "RuGa on 4H-SiC(000-1)", "family": "contacts to silicon carbide", "design": {"semiconductor": "4H-SiC", "face": "(000-1)", "contact": "RuGa"}, "name": "RuGa on 4H-SiC(000-1)", "semiconductor": "4H-SiC", "semiconductor_face": "(000-1)", "contact": "RuGa", "contact_structure": "relaxed from COD 1523920", "contact_space_group": "Pm-3m", "spin": "none, so any magnetic order is left out", "terminating_element": null, "segregated_element": null, "method": "Periodic cells of alternating semiconductor and contact, each with two interfaces and its own orientation of the contact, which takes the strain. The learned potential PET-MAD chose each cell's endings and arrangement. Our DFT code then relaxed all but the semiconductor's middle in r²SCAN (PAW, 480 eV). A barrier joins r²SCAN's Fermi level to the bulk's HSE06 band edges through the electrostatic potential in that middle, with spin–orbit coupling in the valence edge. It is the named face's, and the interface energy is the mean of that face's and the opposite one's. The interface energy is against the bulk semiconductor and the strained contact, whose strain energy is the learned potential's, at the chemical potentials given, which are in the middle of any range that is left free, and against the pure element for any added atoms. That with no reservoir has each cell at the potentials that favour it least, of those that the two crystals allow. A relaxation has settled once its forces are under 0.12 eV/Å and the next step promises under 0.03 eV, or once they are under 0.35 eV/Å and two steps have gained under 0.03 eV.", "check_against_measurements": {"summary": "This method failed its comparison with measurements on such contacts. Against 8 published barriers of cleanly laid or reacted contacts on bare 6H-SiC, it was 0.39 eV off (root mean square), and 0.18 eV too high on average. Seven more, on oxygen-covered 3C-SiC, were 0.71 eV too low. Over all 15, the difference between two contacts was 0.51 eV off, which is worse than the 0.41 eV of predicting none, and had the right sign in only 12 of 23 pairs that differ by 0.2 eV or more. Most compounds, and interface energies, are unchecked. The calculated gaps are 0.11 to 0.14 eV under the measured ones in Hara's thesis (Kyoto University). So these values are this method's, and aren't known to be a real contact's.", "properties": {}}, "notes": ["with one cell, the barrier is that of the arrangement found, and another search could give a different one", "on this polar face the barrier is rough, as the potential's slope in the semiconductor's middle is followed in a straight line to the face", "every interface is clean and at 0 K; the search lets the outer 3 to 4 Å of each crystal mix, which for a reactive metal can take up most or all of the contact, as that may be only 11 Å thick", "the search is short and can miss the lowest arrangement, and the barriers have no image lowering or band bending", "the k-mesh is shifted to leave out the zone's centre, so states at a band's very edge aren't sampled; a negative barrier means that the Fermi level lies in the band, and its size is rough", "VASP supplied the band edges' small steps from the k-mesh to the true extrema, and the spin–orbit shift", "the search could add or remove outer atoms, so the element that meets the contact needn't be the one that usually ends this face"], "electron_barrier_eV": 1.27, "hole_barrier_eV": 1.87, "hse06_band_gap_eV": 3.14, "interface_energy_J_per_m2": 1.57, "interface_energy_with_no_reservoir_J_per_m2": 2.09, "values_are": "means over the cells", "cells_without_a_result": 0, "barrier_standard_error_eV": 0.27, "barrier_standard_error_is": "from the 0.27 eV by which such a contact's cells usually scatter", "chemical_potentials_against_the_elements_eV": {"Si": -0.36, "C": -0.36, "Ru": -0.32, "Ga": -0.32}, "cells": [{"contact_face": "(111)", "contact_strains_percent": [-4.0, -4.0], "area_angstrom2": 57.4, "formula": "C63Ga32Ru27Si69", "electron_barrier_eV": 1.27, "hole_barrier_eV": 1.87, "interface_energy_J_per_m2": 1.57, "rough_electron_barrier_at_the_opposite_face_eV": 1.79, "k_mesh": [4, 4, 1], "largest_force_eV_per_angstrom": 0.094, "relaxation_settled": true, "thickest_mixed_layer_angstrom": 0.1, "contact_atoms": 59, "contact_atoms_over_3.6_angstrom_from_the_semiconductors": 42, "structure_from_the_learned_potential": {"lattice_angstrom": [[6.152, 5.327, 0.0], [-7.689, 2.664, 0.0], [0.786, 0.031, 38.778]], "species": ["Ru", "Ru", "Ru", "Ru", "Ga", "Ga", "Ga", "Ga", "Ru", "Ru", "Ru", "Ga", "Ga", "Ga", "Ga", "Si", "Si", "Si", "Si", "Si", "Si", "Si", "C", "C", "C", "C", "C", "C", "C", "Si", "Si", "Si", "Si", "Si", "Si", "Si", "C", "C", "C", "C", "C", "C", "C", "Si", "Si", "Si", "Si", "Si", "Si", "Si", "C", "C", "C", "C", "C", "C", "C", "Si", "Si", "Si", "Si", "Si", "Si", "Si", "C", "C", "C", "C", "C", "C", "C", "Si", "Si", "Si", "Si", "Si", "Si", "Si", "C", "C", "C", "C", "C", "C", "C", "Si", "Si", "Si", "Si", "Si", "Si", "Si", "C", "C", "C", "C", "C", "C", "C", "Si", "Si", "Si", "Si", "Si", "Si", "Si", "C", "C", "C", "C", "C", "C", "C", "Si", "Si", "Si", "Si", "Si", "Si", "Si", "C", "C", "C", "C", "C", "C", "C", "Si", "Si", "Si", "Si", "Si", "Si", "Si", "C", "C", "C", "C", "C", "C", "C", "Si", "Si", "Si", "Si", "Ga", "Si", "Si", "Ru", "Ru", "Ru", "Ga", "Ga", "Ga", "Ru", "Ga", "Ga", "Ga", "Ga", "Ru", "Ru", "Ru", "Ru", "Ga", "Ga", "Ga", "Ga", "Ru", "Ru", "Ru", "Ru", "Ga", "Ga", "Ga", "Ga", "Ru", "Ru", "Ru", "Ru", "Ga", "Ga", "Ga", "Ga", "Ru", "Ru", "Ru", "Ru", "Ga", "Ga", "Ga", "Ga"], "cartesian_positions_angstrom": [[-4.679, 3.078, -15.043], [-1.55, 5.739, -15.045], [-0.798, 1.842, -15.007], [2.258, 4.433, -14.96], [4.586, 4.887, -14.239], [-2.357, 3.548, -14.19], [0.724, 6.188, -14.14], [1.524, 2.213, -14.129], [-3.809, 5.307, -13.071], [-7.086, 2.694, -13.089], [0.246, 3.971, -12.634], [-4.617, 3.009, -12.612], [-1.02, 1.782, -12.571], [2.582, 4.774, -12.53], [-1.48, 5.727, -12.528], [-7.613, 2.654, -10.59], [-3.177, 5.32, -10.556], [0.036, 5.221, -10.432], [1.478, 2.755, -10.432], [-1.5, 2.692, -10.334], [3.092, 5.362, -10.32], [-4.609, 2.658, -10.308], [-1.546, 6.192, -9.879], [-6.152, 3.599, -9.805], [-1.482, 0.874, -9.796], [-3.063, 3.568, -9.782], [3.051, 3.567, -9.755], [1.518, 6.209, -9.744], [-0.008, 3.542, -9.623], [-1.543, 6.213, -7.95], [-6.161, 3.569, -7.897], [-1.516, 0.883, -7.888], [-3.066, 3.565, -7.878], [3.071, 3.551, -7.872], [1.529, 6.214, -7.859], [0.003, 3.553, -7.787], [-0.016, 7.111, -7.281], [4.621, 4.433, -7.276], [-3.067, 1.777, -7.269], [-4.615, 4.436, -7.258], [-1.544, 4.459, -7.241], [0.0, 1.768, -7.226], [1.546, 4.445, -7.22], [-0.0, 1.77, -5.341], [1.545, 4.444, -5.338], [-4.615, 4.438, -5.359], [4.618, 4.439, -5.369], [-3.072, 1.779, -5.362], [-1.543, 4.452, -5.35], [-0.007, 7.107, -5.37], [-6.15, 3.55, -4.72], [3.082, 3.55, -4.722], [-3.077, 3.553, -4.723], [-1.538, 6.223, -4.721], [-1.541, 0.884, -4.722], [-0.002, 3.554, -4.72], [1.536, 6.224, -4.726], [-6.152, 3.552, -2.832], [3.076, 3.552, -2.832], [-3.076, 3.552, -2.832], [-1.538, 6.215, -2.832], [-1.538, 0.888, -2.832], [0.0, 3.552, -2.832], [1.538, 6.215, -2.832], [-4.614, 2.664, -2.209], [-3.076, 5.327, -2.209], [-1.538, 2.664, -2.209], [0.0, 5.327, -2.209], [0.0, 0.0, -2.209], [1.538, 2.664, -2.209], [3.076, 5.327, -2.209], [-4.614, 2.664, -0.315], [-3.076, 5.327, -0.315], [-1.538, 2.664, -0.315], [0.0, 5.327, -0.315], [0.0, 0.0, -0.315], [1.538, 2.664, -0.315], [3.076, 5.327, -0.315], [-6.152, 3.552, 0.315], [3.076, 3.552, 0.315], [-3.076, 3.552, 0.315], [-1.538, 6.215, 0.315], [-1.538, 0.888, 0.315], [0.0, 3.552, 0.315], [1.538, 6.215, 0.315], [-6.152, 3.552, 2.203], [3.076, 3.552, 2.203], [-3.076, 3.552, 2.203], [-1.538, 6.215, 2.203], [-1.538, 0.888, 2.203], [0.0, 3.552, 2.203], [1.538, 6.215, 2.203], [0.0, 1.776, 2.826], [1.538, 4.44, 2.826], [-4.614, 4.44, 2.826], [4.614, 4.44, 2.826], [-3.076, 1.776, 2.826], [-1.538, 4.44, 2.826], [0.0, 7.103, 2.826], [0.0, 1.775, 4.719], [1.541, 4.437, 4.722], [-4.614, 4.44, 4.719], [4.614, 4.44, 4.72], [-3.076, 1.78, 4.72], [-1.538, 4.437, 4.72], [-0.004, 7.1, 4.723], [-6.151, 3.55, 5.352], [3.083, 3.549, 5.358], [-3.078, 3.558, 5.358], [-1.545, 6.207, 5.357], [-1.54, 0.891, 5.351], [0.002, 3.548, 5.353], [1.539, 6.215, 5.349], [1.54, 6.211, 7.23], [-1.542, 0.891, 7.235], [-6.149, 3.547, 7.236], [0.004, 3.55, 7.237], [3.09, 3.544, 7.246], [-3.083, 3.565, 7.246], [-1.552, 6.199, 7.247], [-1.543, 7.975, 7.838], [0.001, 5.326, 7.848], [-1.554, 2.678, 7.862], [1.558, 2.667, 7.863], [-4.607, 2.659, 7.864], [3.075, 5.319, 7.864], [-3.086, 5.32, 7.951], [-1.548, 7.946, 9.716], [-0.002, 5.318, 9.726], [3.087, 5.328, 9.748], [-4.62, 2.661, 9.749], [-1.566, 2.69, 9.753], [1.578, 2.673, 9.753], [-3.076, 5.325, 9.915], [-6.176, 3.536, 10.288], [-1.526, 0.908, 10.291], [0.02, 3.539, 10.305], [1.538, 6.205, 10.338], [-1.495, 6.184, 10.426], [3.085, 3.614, 10.541], [-3.135, 3.519, 10.542], [-6.583, 3.538, 12.093], [-1.27, 1.233, 12.093], [0.213, 3.158, 12.109], [1.54, 6.188, 12.179], [-1.191, 5.896, 12.451], [-3.515, 3.349, 12.525], [3.158, 4.028, 12.527], [-2.877, 1.082, 13.673], [-5.548, 2.293, 13.691], [0.97, 4.584, 13.728], [-1.428, 3.384, 13.93], [2.063, 2.218, 13.929], [5.564, 5.047, 13.957], [-3.131, 5.316, 14.018], [-0.739, 5.848, 15.488], [3.026, 4.458, 15.512], [-3.819, 3.094, 15.519], [-0.036, 1.793, 15.713], [1.529, 6.241, 16.316], [2.315, 2.229, 16.331], [-1.544, 3.644, 16.336], [5.319, 4.875, 16.356], [-6.165, 2.672, 17.37], [-2.337, 1.368, 17.374], [-3.099, 5.35, 17.407], [0.77, 4.034, 17.378], [3.06, 4.46, 18.204], [-0.792, 5.8, 18.2], [-0.017, 1.802, 18.214], [-3.858, 3.14, 18.198], [5.366, 4.908, 19.184], [1.519, 6.243, 19.138], [2.291, 2.244, 19.186], [-1.558, 3.58, 19.187], [0.751, 4.026, 20.052], [-3.093, 5.361, 20.076], [-2.328, 1.352, 20.055], [-6.168, 2.686, 20.062], [3.054, 4.469, 20.97], [-0.785, 5.799, 20.965], [-0.025, 1.804, 20.967], [-3.862, 3.129, 20.947], [-1.572, 3.582, 21.909], [2.291, 2.24, 21.906], [1.522, 6.246, 21.914], [5.359, 4.911, 21.931], [0.764, 4.027, 22.723], [-3.107, 5.351, 22.803], [-2.324, 1.354, 22.781], [-6.183, 2.693, 22.785]]}, "structure_relaxed_in_r2scan": {"lattice_angstrom": [[6.152, 5.327, 0.0], [-7.689, 2.664, 0.0], [0.861, 0.1, 38.825]], "species": ["Ru", "Ru", "Ru", "Ru", "Ga", "Ga", "Ga", "Ga", "Ru", "Ru", "Ru", "Ga", "Ga", "Ga", "Ga", "Si", "Si", "Si", "Si", "Si", "Si", "Si", "C", "C", "C", "C", "C", "C", "C", "Si", "Si", "Si", "Si", "Si", "Si", "Si", "C", "C", "C", "C", "C", "C", "C", "Si", "Si", "Si", "Si", "Si", "Si", "Si", "C", "C", "C", "C", "C", "C", "C", "Si", "Si", "Si", "Si", "Si", "Si", "Si", "C", "C", "C", "C", "C", "C", "C", "Si", "Si", "Si", "Si", "Si", "Si", "Si", "C", "C", "C", "C", "C", "C", "C", "Si", "Si", "Si", "Si", "Si", "Si", "Si", "C", "C", "C", "C", "C", "C", "C", "Si", "Si", "Si", "Si", "Si", "Si", "Si", "C", "C", "C", "C", "C", "C", "C", "Si", "Si", "Si", "Si", "Si", "Si", "Si", "C", "C", "C", "C", "C", "C", "C", "Si", "Si", "Si", "Si", "Si", "Si", "Si", "C", "C", "C", "C", "C", "C", "C", "Si", "Si", "Si", "Si", "Ga", "Si", "Si", "Ru", "Ru", "Ru", "Ga", "Ga", "Ga", "Ru", "Ga", "Ga", "Ga", "Ga", "Ru", "Ru", "Ru", "Ru", "Ga", "Ga", "Ga", "Ga", "Ru", "Ru", "Ru", "Ru", "Ga", "Ga", "Ga", "Ga", "Ru", "Ru", "Ru", "Ru", "Ga", "Ga", "Ga", "Ga", "Ru", "Ru", "Ru", "Ru", "Ga", "Ga", "Ga", "Ga"], "cartesian_positions_angstrom": [[-4.718, 3.012, -15.089], [-1.542, 5.632, -15.02], [-0.828, 1.761, -15.042], [2.237, 4.362, -14.972], [4.594, 4.798, -14.26], [-2.394, 3.453, -14.205], [0.732, 6.118, -14.172], [1.496, 2.145, -14.2], [-3.856, 5.259, -13.104], [-7.059, 2.631, -13.081], [0.292, 3.771, -12.528], [-4.55, 2.903, -12.658], [-1.069, 1.665, -12.597], [2.595, 4.77, -12.552], [-1.467, 5.607, -12.53], [-7.617, 2.642, -10.573], [-3.164, 5.326, -10.537], [0.033, 5.221, -10.397], [1.465, 2.776, -10.438], [-1.473, 2.705, -10.324], [3.088, 5.369, -10.335], [-4.616, 2.675, -10.329], [-1.549, 6.194, -9.849], [-6.155, 3.61, -9.815], [-1.482, 0.885, -9.798], [-3.056, 3.566, -9.79], [3.051, 3.578, -9.76], [1.518, 6.221, -9.755], [-0.007, 3.552, -9.579], [-1.544, 6.215, -7.926], [-6.162, 3.577, -7.904], [-1.517, 0.889, -7.886], [-3.063, 3.568, -7.883], [3.07, 3.557, -7.878], [1.528, 6.221, -7.865], [-0.003, 3.559, -7.764], [-0.012, 7.118, -7.274], [4.617, 4.441, -7.267], [-3.068, 1.782, -7.267], [-4.614, 4.442, -7.26], [-1.549, 4.461, -7.221], [0.002, 1.771, -7.216], [1.547, 4.454, -7.214], [0.001, 1.77, -5.338], [1.545, 4.448, -5.337], [-4.615, 4.441, -5.361], [4.616, 4.442, -5.364], [-3.072, 1.781, -5.362], [-1.546, 4.454, -5.341], [-0.006, 7.111, -5.367], [-6.148, 3.553, -4.717], [3.081, 3.552, -4.719], [-3.078, 3.554, -4.719], [-1.538, 6.225, -4.717], [-1.542, 0.888, -4.719], [-0.002, 3.555, -4.716], [1.537, 6.226, -4.723], [-6.152, 3.552, -2.832], [3.076, 3.552, -2.832], [-3.076, 3.552, -2.832], [-1.538, 6.215, -2.832], [-1.538, 0.888, -2.832], [0.0, 3.552, -2.832], [1.538, 6.215, -2.832], [-4.614, 2.664, -2.209], [-3.076, 5.327, -2.209], [-1.538, 2.664, -2.209], [0.0, 5.327, -2.209], [0.0, 0.0, -2.209], [1.538, 2.664, -2.209], [3.076, 5.327, -2.209], [-4.614, 2.664, -0.315], [-3.076, 5.327, -0.315], [-1.538, 2.664, -0.315], [0.0, 5.327, -0.315], [0.0, 0.0, -0.315], [1.538, 2.664, -0.315], [3.076, 5.327, -0.315], [-6.152, 3.552, 0.315], [3.076, 3.552, 0.315], [-3.076, 3.552, 0.315], [-1.538, 6.215, 0.315], [-1.538, 0.888, 0.315], [0.0, 3.552, 0.315], [1.538, 6.215, 0.315], [-6.152, 3.552, 2.203], [3.076, 3.552, 2.203], [-3.076, 3.552, 2.203], [-1.538, 6.215, 2.203], [-1.538, 0.888, 2.203], [0.0, 3.552, 2.203], [1.538, 6.215, 2.203], [0.0, 1.776, 2.826], [1.538, 4.44, 2.826], [-4.614, 4.44, 2.826], [4.614, 4.44, 2.826], [-3.076, 1.776, 2.826], [-1.538, 4.44, 2.826], [0.0, 7.103, 2.826], [-0.003, 1.775, 4.719], [1.539, 4.439, 4.721], [-4.616, 4.442, 4.718], [4.612, 4.441, 4.719], [-3.08, 1.781, 4.719], [-1.541, 4.438, 4.719], [-0.005, 7.101, 4.722], [-6.154, 3.551, 5.352], [3.08, 3.552, 5.357], [-3.083, 3.559, 5.357], [-1.547, 6.208, 5.357], [-1.545, 0.892, 5.351], [-0.0, 3.55, 5.352], [1.537, 6.217, 5.35], [1.535, 6.214, 7.233], [-1.551, 0.893, 7.236], [-6.154, 3.546, 7.236], [0.0, 3.557, 7.237], [3.085, 3.549, 7.246], [-3.09, 3.567, 7.246], [-1.555, 6.202, 7.247], [-1.554, 7.979, 7.834], [0.0, 5.33, 7.853], [-1.557, 2.685, 7.853], [1.553, 2.666, 7.853], [-4.615, 2.66, 7.868], [3.068, 5.324, 7.869], [-3.09, 5.324, 7.941], [-1.559, 7.955, 9.71], [-0.001, 5.326, 9.737], [3.07, 5.344, 9.762], [-4.634, 2.659, 9.76], [-1.573, 2.698, 9.74], [1.567, 2.674, 9.738], [-3.088, 5.329, 9.905], [-6.192, 3.538, 10.29], [-1.539, 0.923, 10.293], [0.018, 3.542, 10.297], [1.528, 6.215, 10.378], [-1.504, 6.187, 10.416], [3.075, 3.622, 10.53], [-3.148, 3.526, 10.533], [-6.623, 3.515, 12.093], [-1.309, 1.288, 12.095], [0.253, 3.159, 12.1], [1.525, 6.211, 12.236], [-1.193, 5.911, 12.434], [-3.512, 3.358, 12.511], [3.126, 3.997, 12.502], [-2.879, 1.2, 13.732], [-5.667, 2.281, 13.758], [1.007, 4.55, 13.761], [-1.391, 3.435, 13.862], [2.068, 2.179, 13.892], [5.469, 5.059, 13.881], [-3.149, 5.309, 13.973], [-0.714, 5.81, 15.476], [3.058, 4.457, 15.497], [-3.839, 3.092, 15.501], [-0.02, 1.784, 15.659], [1.558, 6.229, 16.305], [2.308, 2.218, 16.28], [-1.54, 3.598, 16.252], [5.379, 4.872, 16.271], [-6.138, 2.662, 17.41], [-2.32, 1.344, 17.4], [-3.075, 5.34, 17.334], [0.778, 4.015, 17.395], [3.098, 4.423, 18.14], [-0.796, 5.768, 18.135], [-0.008, 1.787, 18.164], [-3.82, 3.158, 18.153], [5.397, 4.894, 19.192], [1.547, 6.234, 19.115], [2.317, 2.233, 19.199], [-1.53, 3.567, 19.216], [0.783, 4.03, 20.034], [-3.056, 5.359, 20.073], [-2.308, 1.329, 20.046], [-6.14, 2.662, 20.05], [3.093, 4.456, 20.979], [-0.755, 5.792, 20.987], [0.008, 1.798, 20.952], [-3.831, 3.12, 20.937], [-1.54, 3.574, 21.955], [2.335, 2.235, 21.924], [1.567, 6.24, 21.938], [5.411, 4.914, 21.99], [0.81, 4.022, 22.698], [-3.046, 5.352, 22.825], [-2.289, 1.347, 22.764], [-6.133, 2.667, 22.798]]}}], "notes_on_the_results": {"notes": ["the search could add or remove atoms at the chemical potentials given, as if from a reservoir, and the interface energy includes what that gained; had the two crystals been their only source, with pure elements left over, the same cells would give 2.09 J/m², or less if those elements reacted in turn"]}, "run_times": ["structure search with the learned potential PET-MAD (191 atoms): 859 s on 16 vCPUs (AMD EPYC).", "r²SCAN relaxation in our DFT code (191 atoms): 486 s on 16 vCPUs (Intel Xeon).", "r²SCAN single point in our DFT code (191 atoms): 721 s on 16 vCPUs (AMD EPYC)."]}